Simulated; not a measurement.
{"formula": "TlMn3S6", "space_group": "P-3m1", "property": "electric field gradients and quadrupole couplings", "method": {"name": "r²SCAN+rVV10", "program": "dft", "known_error": "In our tests on 74 crystals, none a known magnet or with a U, 83 quadrupole couplings lay typically 10% from the measured ones, but small ones can be far off, and in four salts with nearly degenerate d orbitals Fe's Mössbauer splittings were mostly 1.6 to 3 times too large."}, "notes": ["The gradients are for atoms at rest. Vzz is the tensor's principal value of largest size. A coupling is the size of eQVzz/h, for the isotope's tabulated quadrupole moment Q (Stone, IAEA, INDC(NDS)-0833, 2021). A site's number counts its element's sites in the structure's order.", "Spin–orbit coupling is left out, which can move the gradients at and beside Tl. In our tests it moved some heavy elements' by next to nothing, and Bi's in Bi₂Se₃ by over half.", "We haven't compared a gradient at Tl with measurement, so the known error doesn't cover it.", "The gradients are those of the magnetic state, whose order, uneven filling of the orbitals or slight distortion can give a site a gradient or an asymmetry that the structure's symmetry forbids. Where it makes a site's atoms differ, the largest is given. An NQR line leaves out the hyperfine field of that order, which would split it.", "The remaining notes are on the crystal's structure and ground state.", "Without a U, r²SCAN+rVV10 can turn an insulating sulfide or selenide with moments into a metal, as r²SCAN did GaV₄S₈ in our tests, though most such metals had no gap in HSE06 either.", "r²SCAN+rVV10 can give a metal moments that are too large, or that the real one lacks, and can choose the wrong order."], "caution": "Some of these results are doubtful; see the notes after them.", "values": {"sites": {"Tl": {"Vzz_1e21_V_per_m2": 16.6, "asymmetry": 0.0}, "Mn1": {"Vzz_1e21_V_per_m2": 0.35, "asymmetry": 0.0, "Vzz_axis": "along c", "isotope": "55Mn", "quadrupole_coupling_size_MHz": 2.8, "highest_NQR_line_MHz": 0.84}, "Mn2": {"Vzz_1e21_V_per_m2": 0.01}, "S1": {"Vzz_1e21_V_per_m2": 1.15, "asymmetry": 0.0, "isotope": "33S", "quadrupole_coupling_size_MHz": 1.93, "highest_NQR_line_MHz": 0.965}, "S2": {"Vzz_1e21_V_per_m2": -1.74, "asymmetry": 0.0, "isotope": "33S", "quadrupole_coupling_size_MHz": 2.93, "highest_NQR_line_MHz": 1.46}, "S3": {"Vzz_1e21_V_per_m2": -2.53, "asymmetry": 0.0, "isotope": "33S", "quadrupole_coupling_size_MHz": 4.25, "highest_NQR_line_MHz": 2.12}}}, "structure": {"cell": {"a": 3.398, "c": 19.024}, "sites": [["Tl", "1a", 0, 0, 0], ["Mn", "1b", 0, 0, 0.5], ["Mn", "2c", 0, 0, 0.2115], ["S", "2d", "1/3", "2/3", 0.1405], ["S", "2d", "1/3", "2/3", 0.432], ["S", "2d", "1/3", "2/3", 0.7206]], "relaxed_in": "r²SCAN+rVV10", "starting_structure": "a calculated one, made by putting other elements into a structure from the Materials Project or the Crystallography Open Database and relaxing it with the learned potential PET-OMat"}, "ground_state": {"method": "r²SCAN+rVV10", "program": "dft", "energy_above_hull_meV_per_atom": 21, "magnetic_order": "ferromagnetic", "kind_of_order_is_decided_in_this_method": false}, "notes_on_the_results": {"notes": ["By Löwdin's projections, Mn1's d orbitals hold 5.38 electrons, and dxy + dx²−y² − (dxz + dyz)/2 − dz² is +0.02, with z along the axis of Vzz; Mn2's d orbitals hold 5.39 electrons, and dxy + dx²−y² − (dxz + dyz)/2 − dz² is +0.01, with z along the axis of Vzz. These counts move charge from anions to cations, so they compare only between sites with like neighbours, and to about 0.03 electron. A positive imbalance makes Vzz more positive, but uneven p orbitals, which aren't counted, often outweigh it.", "At Tl, S1, S2 and S3, a coarser mesh of k-points may change the gradient by up to a quarter, or by 0.04 × 10²¹ V/m² where it is small.", "At Mn2 the asymmetry comes out as 0.00, with Vzz along c, and 55Mn's coupling and highest NQR line as 0.051 and 0.015 MHz. Only Vzz is given as a value, and it shows only that the gradient is near zero, since in a metal so small a one may be mostly the k-mesh's noise.", "The remaining notes are on the crystal's structure and ground state.", "The crystal's relaxation moved far from the starting structure.", "The magnetic order is undecided, since the lowest states are too close to rank with confidence."]}, "run_times": {"this_property": ["r²SCAN+rVV10 single point with electric field gradients, 2 runs (10 atoms, spin-polarised): 41 s (2,304 k-points) and 58 s (1,444 k-points) on 16 vCPUs (Intel Xeon).", "r²SCAN+rVV10 single point (10 atoms, 1,024 k-points, spin-polarised): 58 s on 16 vCPUs (Intel Xeon).", "Together these used 42 vCPU-minutes."]}}